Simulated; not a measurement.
{"formula": "Sr4Ti3MoO12", "space_group": "C2/m", "property": "electric field gradients and quadrupole couplings", "method": {"name": "r²SCAN+U (U = 1.4 eV on Ti and 2.7 eV on Mo)", "program": "dft", "known_error": "In our tests on 74 crystals, none a known magnet or with a U, 83 quadrupole couplings lay typically 10% from the measured ones, but small ones can be far off, and in four salts with nearly degenerate d orbitals Fe's Mössbauer splittings were mostly 1.6 to 3 times too large."}, "notes": ["The gradients are for atoms at rest. Vzz is the tensor's principal value of largest size. A coupling is the size of eQVzz/h, for the isotope's tabulated quadrupole moment Q (Stone, IAEA, INDC(NDS)-0833, 2021). A site's number counts its element's sites in the structure's order.", "The gradients are those of the magnetic state, whose order, uneven filling of the orbitals or slight distortion can give a site a gradient or an asymmetry that the structure's symmetry forbids. Where it makes a site's atoms differ, the largest is given. An NQR line leaves out the hyperfine field of that order, which would split it.", "The remaining notes are on the crystal's structure and ground state.", "The gap in r²SCAN+U may be too narrow, but a U on Mo or W can also open a gap in a crystal that is really a metal.", "r²SCAN+U can choose the wrong magnetic order, or give one to a crystal that really has none.", "With a U, an order of the d orbitals can distort a crystal far more than it really does."], "caution": "Some of these results are doubtful; see the notes after them.", "structure": {"cell": {"a": 7.919, "b": 11.104, "c": 6.819, "beta": 125.48}, "sites": [["Sr", "2a", 0, 0, 0], ["Sr", "2b", 0, 0.5, 0], ["Sr", "4f", 0.25, 0.25, 0.5], ["Ti", "2c", 0, 0, 0.5], ["Ti", "4e", 0.25, 0.25, 0], ["Mo", "2d", 0, 0.5, 0.5], ["O", "4g", 0, 0.2405, 0], ["O", "4i", 0.2317, 0, 0.4801], ["O", "8j", 0.1159, 0.3739, 0.7519], ["O", "8j", 0.1356, 0.1261, 0.7519]], "relaxed_in": "r²SCAN+U (U = 1.4 eV on Ti and 2.7 eV on Mo)", "starting_structure": "a calculated one from the Alexandria database"}, "values": {"sites": {"Sr1": {"Vzz_1e21_V_per_m2": 4.09, "asymmetry": 0.13, "isotope": "87Sr", "quadrupole_coupling_size_MHz": 30.2, "highest_NQR_line_MHz": 5.02}, "Sr2": {"Vzz_1e21_V_per_m2": -1.92, "asymmetry": 0.73, "isotope": "87Sr", "quadrupole_coupling_size_MHz": 14.2, "highest_NQR_line_MHz": 2.25}, "Sr3": {"Vzz_1e21_V_per_m2": -1.84, "asymmetry": 0.86, "isotope": "87Sr", "quadrupole_coupling_size_MHz": 13.6, "highest_NQR_line_MHz": 2.12}, "Ti1": {"Vzz_1e21_V_per_m2": -3.32, "asymmetry": 0.02, "Vzz_axis": "along a (towards a neighbouring O)", "isotope": "49Ti", "quadrupole_coupling_size_MHz": 19.8, "highest_NQR_line_MHz": 4.24}, "Ti2": {"Vzz_1e21_V_per_m2": -1.08, "asymmetry": 0.58, "Vzz_axis": "towards a neighbouring O", "isotope": "49Ti", "quadrupole_coupling_size_MHz": 6.47, "highest_NQR_line_MHz": 1.34}, "Mo": {"Vzz_1e21_V_per_m2": -10.7, "asymmetry": 0.0, "isotope": "95Mo", "quadrupole_coupling_size_MHz": 5.71, "highest_NQR_line_MHz": 1.71}, "O1": {"Vzz_1e21_V_per_m2": 2.42, "asymmetry": 0.08, "isotope": "17O", "quadrupole_coupling_size_MHz": 1.5, "highest_NQR_line_MHz": 0.449}, "O2": {"Vzz_1e21_V_per_m2": 3.24, "asymmetry": 0.06, "isotope": "17O", "quadrupole_coupling_size_MHz": 2.0, "highest_NQR_line_MHz": 0.601}, "O3": {"Vzz_1e21_V_per_m2": 2.59, "asymmetry": 0.98, "isotope": "17O", "quadrupole_coupling_size_MHz": 1.6, "highest_NQR_line_MHz": 0.426}, "O4": {"Vzz_1e21_V_per_m2": 1.97, "asymmetry": 0.47, "isotope": "17O", "quadrupole_coupling_size_MHz": 1.22, "highest_NQR_line_MHz": 0.351}}}, "ground_state": {"method": "r²SCAN+U", "program": "dft", "energy_above_hull_meV_per_atom": 7, "magnetic_order": "antiferromagnetic"}, "notes_on_the_results": {"notes": ["Where the asymmetry is near 1, Vzz's sign and axis say little.", "The remaining notes are on the crystal's structure and ground state.", "The crystal's relaxation began in space group Im-3m with 20 atoms in the primitive cell, and didn't keep that symmetry.", "The electrons with a U may settle in several states, and this is the lowest that a search found in this cell."]}, "run_times": {"this_property": ["r²SCAN+U single point with electric field gradients (40 atoms, 90 k-points, spin-polarised): 75 s on 16 vCPUs (AMD EPYC)."]}}